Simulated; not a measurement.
{"formula": "NaBeCl3", "space_group": "P-1", "property": "orbital make-up of the electronic states", "method": {"name": "r²SCAN+rVV10, with Löwdin's projections of the states", "program": "our DFT code", "known_error": "In our tests on 61 crystals, our DFT code and VASP agreed within 0.05 eV on a centre and 1 point on a share nine times in ten, but another choice of orbitals often changes a share by 10 to 60% of itself, and typically moves a centre by 0.1 eV, or by 0.3 for an early metal's d and 0.7 for a metal's p."}, "notes": ["Our DFT code projects the states on free atoms' orbitals, made orthogonal by Löwdin's method, and our own script averages over energy, so counts and shares are approximate.", "A shell's centre is the mean energy of the middle 80% of its filled states, over all its element's atoms, and its marks are the means around their 10% and 90% points. Its count includes its share of the bonds, so a formally empty shell has one too.", "Energies are from the valence-band top, and states are counted down to −17 eV. A shell may have gaps between its marks, so its centre is a mean and needn't be a level. Weight in a distant band can pull a mark far out, and the centre too.", "The shares of the highest filled and the lowest empty state are means over any states that are degenerate with them. Those within 0.3 eV can differ, since a flatter band nearby can outweigh that state.", "The remaining notes are on the crystal's structure and ground state.", "The gap of a halide in r²SCAN+rVV10 is typically 25 to 35% too narrow, by our tests."], "caution": "Some of these results are doubtful; see the notes after them.", "structure": {"cell": {"a": 6.581, "b": 6.63, "c": 6.907, "alpha": 67.94, "beta": 61.09, "gamma": 61.88}, "sites": [["Na", "2i", 0.0595, 0.246, 0.2456], ["Be", "2i", 0.2933, 0.1421, 0.6409], ["Cl", "2i", 0.048, 0.8187, 0.3016], ["Cl", "2i", 0.3091, 0.3312, 0.7925], ["Cl", "2i", 0.4912, 0.2064, 0.2926]], "relaxed_in": "r²SCAN+rVV10", "starting_structure": "a calculated one from the Alexandria database"}, "values": {"filled_shells": {"Cl 3p": {"electrons_per_atom": 5.5, "centre_eV": -1.32, "lower_mark_eV": -3.2, "upper_mark_eV": -0.2}}, "shares_within_0.3_eV_of_the_valence_band_top_percent": {"Cl 3p": 99, "the rest": 1}, "shares_within_0.3_eV_of_the_conduction_band_bottom_percent": {"Cl 3p": 3, "the rest": 97}, "shares_of_the_highest_filled_state_percent": {"Cl 3p": 99, "the rest": 1}, "shares_of_the_lowest_empty_state_percent": {"Cl 3p": 1, "the rest": 99}}, "ground_state": {"method": "r²SCAN+rVV10", "program": "our DFT code", "energy_above_hull_meV_per_atom": 26, "magnetic_order": "none"}, "notes_on_the_results": {"notes": ["The rest of the states lies in shells that aren't named, such as most elements' outer s, or in no orbital, as between the atoms. At the conduction-band bottom it is so large that the named shells are a poor description. Most metals' empty p shells aren't projected on, so their neighbours' counts and shares take in part of that weight."]}, "run_times": {"this_property": ["Our DFT code, r²SCAN+rVV10 single point with density of states (10 atoms, 5×5×5 k-mesh, 1,100-point k-mesh for the density of states): 52 s on 16 vCPUs (Intel Xeon)."]}}